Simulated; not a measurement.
{"formula": "DyMoO4Cl", "space_group": "C2/m", "property": "point defect", "of": {"defect": "Mo vacancy"}, "method": {"name": "r²SCAN supercell at one k-point, searched from several starting structures in PBEsol, corrected for its size, and set against HSE06's band edges", "program": "VASP 6.6.1, with our DFT code for the band edges and the permittivity, and pydefect 0.10.1 for the correction"}, "notes": ["Charges from +2 to −6 were calculated, in a supercell of 56 atoms whose images lie 9.9 Å apart. There, at one mean-value k-point, away from Γ, VASP relaxed 66 defect structures with PBEsol, and then, with r²SCAN, the best at each charge that the defect held. A relaxation stops, often at its first step in the second functional, once it is predicted to gain under 4 meV more in the first or 8 meV in the second, and that gain is counted. One that runs out of steps may have up to 50 meV left. The size correction (after Kumagai and Oba) uses a static permittivity of 8.2 to 9.9 by axis.", "Each charge's spin was chosen at a k-point that splits degenerate levels, and in PBEsol unless another came close there, so a higher one may be the true one. Only the nearest neighbours are listed, so longer bonds may be left out.", "The remaining notes are on the crystal's structure and ground state.", "Dy is calculated as trivalent, with its 4f electrons held in the core, so their moment and levels are left out. Its PAW file is pslibrary's, regenerated with an added f projector that was set by agreement with VASP.", "The gap in r²SCAN is usually too narrow, but the 4f levels that are left out, above all Pr's and Tb's, can really lie inside a wide gap, and make the real one narrower still."], "caution": "Some of these results are doubtful; see the notes after them.", "structure": {"cell": {"a": 10.223, "b": 7.224, "c": 6.82, "beta": 107.25}, "sites": [["Dy", "4i", 0.2229, 0, 0.1105], ["Mo", "4i", 0.3625, 0, 0.7315], ["O", "4i", 0.2953, 0, 0.4654], ["O", "4i", 0.4584, 0, 0.2007], ["O", "8j", 0.1997, 0.3106, 0.1529], ["Cl", "4i", 0.0092, 0, 0.7636]], "relaxed_in": "r²SCAN", "starting_structure": "a calculated one from the Materials Project"}, "values": {"stable_charges": null, "transition_levels": null, "formation_energy_with_fermi_level_at_valence_band_top_eV": null, "formation_energy_with_fermi_level_in_mid_gap_eV": null}, "ground_state": {"method": "r²SCAN", "program": "our DFT code", "energy_above_hull_meV_per_atom": 0, "magnetic_order_without_4f_moments": "none"}, "notes_on_the_results": {"notes": ["The band edges are HSE06's, by our DFT code, 3.8 eV apart. Aligned by the mean electrostatic potential, HSE06's valence-band top lies 0.52 eV below r²SCAN's, and its conduction-band bottom 0.34 eV above r²SCAN's, whose gap is 2.95 eV with the supercell's settings. The 4f electrons of Dy are held in the core, so any band edge, level or trapping that they would bring is left out. Unless it is said below, a deep level stays put while those edges move, so its depth changes by that edge's shift.", "The defect's levels aren't settled, since at a charge of −4, −5 and −6 the whole cell rearranged. Started from the same rearrangement, the perfect supercell gains nothing that matters in PBEsol, so the rearrangement is the defect's own, and reaches too far for this cell.", "The study goes on without counting those runs of the defect, so none of the numbers below is settled. That leaves no calculated state at a charge of −5 and −6, though one there may be stable. It may lie far lower, so any formation energy below may be far too high, and any charge beyond those that were calculated is a guess. As the Fermi level rises through the gap, the defect's charge goes from +2 to +1, then −1, then −2, then −4. (+2/+1) lies 0.02 eV above the valence-band top and 3.78 eV below the conduction-band bottom. (+1/−1) lies 2.03 eV above the valence-band top and 1.78 eV below the conduction-band bottom. It takes more than one electron at once (negative U), and there the charge 0 lies 0.42 eV higher. (−1/−2) lies 2.94 eV above the valence-band top and 0.86 eV below the conduction-band bottom. (−2/−4) lies 3.31 eV above the valence-band top and 0.49 eV below the conduction-band bottom. It takes more than one electron at once (negative U), and there the charge −3 lies 0.19 eV higher.", "At a charge of −4, one O atom nearby moves 2.9 Å, into the empty site, and then has 1 O at 1.51 Å. At a charge of −2, one O atom nearby moves 3.4 Å, into the empty site, and then has 1 O at 1.46 Å, and 3 atoms have between them formed 2 O–O bonds of 1.46 to 1.49 Å. At a charge of −1, with one unpaired electron and 77% of the atoms' spin on two O, one O atom nearby moves 2.9 Å, into the empty site, and then has 1 O at 1.34 Å, while one other O atom moves 1.5 Å, and 3 atoms have between them formed 2 O–O bonds of 1.34 to 1.39 Å. At a charge of +1, with one unpaired electron and 97% of the atoms' spin on four O, one O atom nearby moves 2.2 Å, into the empty site, and then has 2 O at 1.31 to 1.55 Å, while one other O atom moves 1.6 Å, and 4 atoms have between them formed 3 O–O bonds of 1.31 to 1.55 Å. At a charge of +2, one O atom nearby moves 2.3 Å, into the empty site, and then has 1 O at 1.27 Å, while one other O atom moves 1.5 Å, and 4 atoms have between them formed 3 O–O bonds of 1.26 to 1.56 Å.", "Formation energy, not settled: 8.56 eV with the Fermi level in mid-gap (6.64 eV at the valence-band top and 5.06 eV at the conduction-band bottom), under the conditions of growth that favour the defect most, with a chemical potential, counted from the element at 0 K, of −3.50 eV for Mo, in equilibrium with Cl₂ gas at 1000 K and 1 bar, solid Dy₂Mo₃O₁₂ from the Materials Project and solid Dy₂MoO₆ from the Materials Project. Under the conditions that favour it least, it costs 2.19 eV more. The competing phases have Dy only as trivalent, so a real phase with another valence could raise the defect's least cost.", "At a charge of 0 the defect can capture an electron from the conduction-band bottom, which frees 2.19 eV. Its luminescence isn't settled, since its levels aren't, so these numbers are only for information. The atoms then rearrange, by 14.3 amu^½ Å in mass-weighted distance, and give 2.27 eV to phonons, which is more than that, so it gives off no light. Of that relaxation, 0.25 eV is the correction for the cell's size, mostly for the ions' polarisation beyond it. The motion and its forces are only those within the cell. An atom moves by 1.5 Å or more, so that distance is too long if a like site lies nearer. By the forces that set off that motion, the phonons' mean energy is 30 meV, and so the Huang–Rhys factor is 77. The two states' parabolas cross 0.00 eV up, which is the classical barrier to capture without light. Any error in HSE06's gap passes into these energies. This capture is at the level (0/−1), 1.61 eV above the valence-band top and 2.19 eV below the conduction-band bottom. That isn't among the levels above, since the state at a charge of 0 misses being stable by 0.42 eV where it comes nearest. In that state, with two unpaired electrons and 81% of the atoms' spin on two O, one O atom nearby moves 1.9 Å, and then has 1 O at 1.25 Å, while one other O atom moves 1.3 Å, and 4 atoms have between them formed 2 O–O bonds of 1.25 to 1.41 Å.", "At a charge of 0, −2, −4, −5 and −6 at least one starting structure didn't settle, or rearranged the whole cell, and is left out. At a charge of −4 or above, the vacancy's holes can bond the anions around it in many ways. So further starting structures brought those anions together, or moved one towards the empty site. The most promising new structures, if any, were also relaxed in r²SCAN, and count where it finds them clearly lower. A still lower one isn't ruled out. That near the valence-band top, and at so high a charge, (+2/+1) may not lie in the gap at all, given the error of the correction for the cell's size.", "These further numbers aren't settled. States at a charge of −4, −5 and −6 aren't counted, since the whole cell rearranged. If they are counted, then by r²SCAN's own states, at +2, +1, 0, −1, −2, −3, −4, −5 and −6, (−1/−4) lies 0.87 eV below the conduction-band bottom, the uncounted state at a charge of −5 misses being stable by 1.69 eV and the uncounted state at a charge of −6 misses being stable by 2.11 eV."], "on_the_method": {"known_error": "This sort of defect wasn't checked systematically, but donors' levels deeper than 0.1 eV were 0.4 eV from measured ones on average, and anion vacancies' 0.6 eV; formation energies were 0.5 eV off for Schottky and Frenkel pairs, nearly all in halides, and a like calculation of neutral oxygen vacancies was 0.8 eV off."}}, "run_times": {"this_property": ["Our DFT code, r²SCAN single point (14 atoms, 48 k-points): 18 s on 4 vCPUs (Intel Xeon).", "Our DFT code, HSE06 single point with band energies (14 atoms, 48 k-points, bands at 5 k-points): 2.0 min on 16 vCPUs (Intel Xeon).", "Our DFT code, r²SCAN single point with band energies (14 atoms, 84 k-points, bands at 4 k-points): 22 s on 4 vCPUs (Intel Xeon).", "Our DFT code, r²SCAN DFPT Γ-point phonons, permittivity and Born charges with their ground state (14 atoms, 48 k-points): 9.4 min on 16 vCPUs (Intel Xeon).", "pydefect, finite-size charge corrections, 72 runs: 2 to 7 s each on 4 vCPUs, summing to 3.3 min.", "Its runs, timed or not, include those on the perfect crystal, and any on an element, but not those behind its hull of competing phases."]}}